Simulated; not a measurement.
{"formula": "RbCr5O8", "space_group": "C2/m", "property": "magnetic ground state among collinear orders", "method": {"name": "r²SCAN+U (U = 1 eV on Cr)", "program": "dft", "known_error": "On oxides and halides with a U in our tests, it told rightly whether a magnet has a net moment or is an antiferromagnet in 158 of 184, missed measured ordered moments by 0.3 μB on average, and gave an order to 10 of 11 that really have none. Its competing phases and elements may have used any of our builds. Put on one zero, their energies agreed within 0.13 meV per atom in nine of ten, but about one magnetic run in fifty ended in another state."}, "notes": ["The moments are spins alone, and a site's is that within a sphere whose radius is about 0.4 of its atom's shortest bond.", "A label such as Cr1 counts that element's sites, in the structure's order.", "In our tests on oxides, the gap in r²SCAN with a U missed measured ones by 0.5 eV on average, and was about as often too wide as too narrow."], "caution": "Some of these results are doubtful; see the notes after them.", "values": {"magnetic_order": "antiferromagnetic", "kind_of_order_is_decided_in_this_method": true, "net_moment_μB_per_formula_unit": 0.0, "site_moments_μB": {"Cr1": [2.43, -2.43], "Cr2": [2.34, -2.34], "Cr3": [2.41, -2.41]}, "list_of_orders": [{"order": "the ground state's order (spins opposed in all of the Cr2–Cr3 pairs at 2.69 Å, none of the Cr3–Cr3 pairs at 2.90 Å, all of the Cr1–Cr2 pairs at 2.90 Å, all of the Cr2–Cr2 pairs at 3.03 Å, none of the Cr1–Cr3 pairs at 3.68 Å and all of the Cr2–Cr3 pairs at 4.01 Å)", "energy_meV_per_magnetic_atom": -43}, {"order": "spins opposed in all of the Cr2–Cr3 pairs at 2.69 Å, all of the Cr3–Cr3 pairs at 2.90 Å, all of the Cr1–Cr2 pairs at 2.90 Å, all of the Cr2–Cr2 pairs at 3.03 Å, none of the Cr1–Cr3 pairs at 3.68 Å and all of the Cr2–Cr3 pairs at 4.01 Å", "energy_meV_per_magnetic_atom": -42}, {"order": "spins opposed in all of the Cr2–Cr3 pairs at 2.69 Å, all of the Cr3–Cr3 pairs at 2.90 Å, half of the Cr1–Cr2 pairs at 2.90 Å, all of the Cr2–Cr2 pairs at 3.03 Å, half of the Cr1–Cr3 pairs at 3.68 Å and all of the Cr2–Cr3 pairs at 4.01 Å", "energy_meV_per_magnetic_atom": -37}, {"order": "parallel spins", "energy_meV_per_magnetic_atom": 0}]}, "structure": {"cell": {"a": 14.899, "b": 2.977, "c": 7.431, "beta": 106.01}, "sites": [["Rb", "2a", 0, 0, 0], ["Cr", "2d", 0, 0.5, 0.5], ["Cr", "4i", 0.1595, 0, 0.4655], ["Cr", "4i", 0.2044, 0, 0.8324], ["O", "4i", 0.0789, 0, 0.6353], ["O", "4i", 0.2656, 0, 0.3493], ["O", "4i", 0.324, 0, 0.0258], ["O", "4i", 0.4127, 0, 0.6626]], "relaxed_in": "r²SCAN+U (U = 1 eV on Cr)", "starting_structure": "a calculated one from the Open Quantum Materials Database"}, "ground_state": {"method": "r²SCAN+U", "program": "dft", "energy_above_hull_meV_per_atom": 11}, "notes_on_the_results": {"notes": ["By their coarse meshes of k-points, the list's energies can be several meV off.", "Spins are opposed in all of the Cr2–Cr3 pairs at 2.62 Å and in all of the Cr1–Cr2 pairs at 2.88 Å.", "This is the lowest state found from 31 collinear starts. The list's distances and energies, per Cr, are from rougher runs with fewer k-points, on the structure relaxed from parallel spins. With the two compared states relaxed and with the full k-points, this state lies 54 meV per Cr below parallel spins. The list leaves out further states, from −34 up."]}}